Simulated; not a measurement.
{"series": "Ions by the loss of CO from M(CO)3, in the gas", "what_changes": "the central atom, M", "about": "These values are gathered from the members' own records, and the series may have further members that aren't given here. A pair of members is compared in the methods that have both. The methods disagree on it if two put it in opposite orders, each by more than any stated margin, and it's otherwise too close to tell if one is within that margin. Signs are counted likewise. A percentage is null where the mean size is within the margin. Agreement between methods doesn't show that they're right.", "quantities": [{"quantity": "the threshold at 0 K of dissociative ionisation, in eV", "methods_and_checks": ["A threshold is the least energy that an electron has to bring for the parts at rest, with no barrier or resonance calculated, and a negative one means that the step gives out energy. Single points in PySCF, in a triple-zeta basis with diffuse functions (quadruple zeta for CCSD(T)), on ωB97X-D3(BJ) structures, with a shared spin–orbit shift and, unless the value is vertical, zero-point energy. A member may never have been made. Each ion has the lowest form that any start reached. Other isomers weren't searched for, and may lie lower. The check that follows covers only the members that are marked as within it. On 16 measured thresholds of dissociative ionisation (of halomethanes, three hydrides and three carbonyls), ωB97M-V is off by a mean of 0.25 eV (2.1%), which passes the limit of 3% that was set beforehand, as do its trends."], "members": [{"member": "e⁻ + Cr(CO)3 → Cr(CO)2⁺ + CO + 2 e⁻", "note": "The methods disagree on the spin of Cr(CO)3: the singlet is lower in r²SCAN-D4 and B2GP-PLYP-D3(BJ), by up to 1.17 eV. The relaxed Cr(CO)3 is taken as the quintet in every method. CCSD(T) is unsure, since its triples move it by 0.74 eV for this value.", "ωB97M-V": 6.43, "PBE0-D3(BJ)": 7.02, "r²SCAN-D4": 7.62, "B2GP-PLYP-D3(BJ)": 6.53, "CCSD(T)": 6.66}, {"member": "e⁻ + Mo(CO)3 → Mo(CO)2⁺ + CO + 2 e⁻", "note": "ωB97M-V is 0.38 eV from CCSD(T) for this value, so the main value is unsure. CCSD(T) is unsure, since its triples move it by 1.11 eV for this value.", "ωB97M-V": 8.99, "PBE0-D3(BJ)": 9.77, "r²SCAN-D4": 10.12, "B2GP-PLYP-D3(BJ)": 9.89, "CCSD(T)": 9.37}, {"member": "e⁻ + W(CO)3 → W(CO)2⁺ + CO + 2 e⁻", "note": "ωB97M-V is 0.42 eV from CCSD(T) for this value, so the main value is unsure. CCSD(T) is unsure, since its triples move it by 0.70 eV for this value. Its own record has more doubts.", "ωB97M-V": 9.69, "PBE0-D3(BJ)": 10.34, "r²SCAN-D4": 10.56, "B2GP-PLYP-D3(BJ)": 10.51, "CCSD(T)": 10.11}, {"member": "e⁻ + Mn(CO)3 → Mn(CO)2⁺ + CO + 2 e⁻", "note": "ωB97M-V is 0.44 eV from CCSD(T) for this value, so the main value is unsure. CCSD(T) is unsure, since its triples move it by 0.84 eV for this value. Its own record has more doubts.", "ωB97M-V": 7.05, "PBE0-D3(BJ)": 7.61, "r²SCAN-D4": 8.33, "B2GP-PLYP-D3(BJ)": 7.21, "CCSD(T)": 7.49}, {"member": "e⁻ + Fe(CO)3 → Fe(CO)2⁺ + CO + 2 e⁻", "note": "ωB97M-V is 0.60 eV from CCSD(T) for this value, so the main value is unsure. CCSD(T) is unsure, since its triples move it by 1.05 eV for this value. Its own record has more doubts.", "ωB97M-V": 7.41, "PBE0-D3(BJ)": 7.91, "r²SCAN-D4": 8.82, "B2GP-PLYP-D3(BJ)": 8.17, "CCSD(T)": 8.01}, {"member": "e⁻ + Ru(CO)3 → Ru(CO)2⁺ + CO + 2 e⁻", "note": "ωB97M-V is 0.46 eV from CCSD(T) for this value, so the main value is unsure. CCSD(T) is unsure, since its triples move it by 0.61 eV for this value.", "ωB97M-V": 8.74, "PBE0-D3(BJ)": 9.23, "r²SCAN-D4": 9.51, "B2GP-PLYP-D3(BJ)": 9.56, "CCSD(T)": 9.2}, {"member": "e⁻ + Co(CO)3 → Co(CO)2⁺ + CO + 2 e⁻", "note": "ωB97M-V is 0.59 eV from CCSD(T) for this value, so the main value is unsure. CCSD(T) is unsure, since its triples move it by 0.97 eV for this value. Its own record has more doubts.", "ωB97M-V": 7.79, "PBE0-D3(BJ)": 8.28, "r²SCAN-D4": 9.08, "B2GP-PLYP-D3(BJ)": 8.06, "CCSD(T)": 8.38}, {"member": "e⁻ + Rh(CO)3 → Rh(CO)2⁺ + CO + 2 e⁻", "note": "The methods disagree on the spin of Rh(CO)2⁺: the triplet is lower in ωB97M-V, by up to 0.08 eV. The relaxed Rh(CO)2⁺ is taken as the singlet in every method.", "ωB97M-V": 8.91, "PBE0-D3(BJ)": 9.31, "r²SCAN-D4": 9.6, "B2GP-PLYP-D3(BJ)": 9.43, "CCSD(T)": 9.14}, {"member": "e⁻ + Ir(CO)3 → Ir(CO)2⁺ + CO + 2 e⁻", "note": "The triplet of Ir(CO)2⁺ lies too close to its singlet to be sure of its spin.", "ωB97M-V": 9.68, "PBE0-D3(BJ)": 10.08, "r²SCAN-D4": 10.33, "B2GP-PLYP-D3(BJ)": 10.04, "CCSD(T)": 9.76}, {"member": "e⁻ + Ni(CO)3 → Ni(CO)2⁺ + CO + 2 e⁻", "note": "ωB97M-V is 0.81 eV from CCSD(T) for this value, so the main value is unsure. CCSD(T) is unsure, since its triples move it by 1.41 eV for this value. Its own record has more doubts.", "ωB97M-V": 8.5, "PBE0-D3(BJ)": 8.96, "r²SCAN-D4": 10.02, "B2GP-PLYP-D3(BJ)": 10.71, "CCSD(T)": 9.31}, {"member": "e⁻ + Pd(CO)3 → Pd(CO)2⁺ + CO + 2 e⁻", "note": "CCSD(T) is unsure, since its triples move it by 0.62 eV for this value.", "ωB97M-V": 8.83, "PBE0-D3(BJ)": 9.22, "r²SCAN-D4": 9.67, "B2GP-PLYP-D3(BJ)": 9.42, "CCSD(T)": 9.13}, {"member": "e⁻ + Pt(CO)3 → Pt(CO)2⁺ + CO + 2 e⁻", "ωB97M-V": 9.62, "PBE0-D3(BJ)": 10.11, "r²SCAN-D4": 10.53, "B2GP-PLYP-D3(BJ)": 10.16, "CCSD(T)": 9.87}, {"member": "e⁻ + Cu(CO)3 → Cu(CO)2⁺ + CO + 2 e⁻", "ωB97M-V": 6.64, "PBE0-D3(BJ)": 7.23, "r²SCAN-D4": 7.86, "B2GP-PLYP-D3(BJ)": 7.05, "CCSD(T)": 6.7}], "agreement": {"margin": 0.05, "all methods": {"on_each_member's_sign": {"agree": 13, "disagree": 0}, "on_each_pair's_order": {"agree": 63, "disagree": 12, "too_close_to_tell": 3}}, "PBE0-D3(BJ) against ωB97M-V": {"on_each_member's_sign": {"agree": 13, "disagree": 0}, "on_each_pair's_order": {"agree": 75, "disagree": 0, "too_close_to_tell": 3}, "mean_difference": 0.522, "mean_absolute_difference_as_percent_of_the_mean_size": 6.3, "mean_absolute_difference_in_changes_between_members_as_percent_of_their_mean_size": 9.3}, "r²SCAN-D4 against ωB97M-V": {"on_each_member's_sign": {"agree": 13, "disagree": 0}, "on_each_pair's_order": {"agree": 71, "disagree": 5, "too_close_to_tell": 2}, "mean_difference": 1.06, "mean_absolute_difference_as_percent_of_the_mean_size": 12.7, "mean_absolute_difference_in_changes_between_members_as_percent_of_their_mean_size": 25.2}, "B2GP-PLYP-D3(BJ) against ωB97M-V": {"on_each_member's_sign": {"agree": 13, "disagree": 0}, "on_each_pair's_order": {"agree": 65, "disagree": 11, "too_close_to_tell": 2}, "mean_difference": 0.651, "mean_absolute_difference_as_percent_of_the_mean_size": 7.8, "mean_absolute_difference_in_changes_between_members_as_percent_of_their_mean_size": 39.6}, "CCSD(T) against ωB97M-V": {"on_each_member's_sign": {"agree": 13, "disagree": 0}, "on_each_pair's_order": {"agree": 69, "disagree": 6, "too_close_to_tell": 3}, "mean_difference": 0.373, "mean_absolute_difference_as_percent_of_the_mean_size": 4.5, "mean_absolute_difference_in_changes_between_members_as_percent_of_their_mean_size": 18.6}}}, {"quantity": "the threshold at 0 K of dissociative attachment, with the electron on what remains, in eV", "methods_and_checks": ["A threshold is the least energy that an electron has to bring for the parts at rest, with no barrier or resonance calculated, and a negative one means that the step gives out energy. Single points in PySCF, in a triple-zeta basis with diffuse functions (quadruple zeta for CCSD(T)), on ωB97X-D3(BJ) structures, with a shared spin–orbit shift and, unless the value is vertical, zero-point energy. A member may never have been made. Each ion has the lowest form that any start reached. Other isomers weren't searched for, and may lie lower. Thresholds of attachment aren't checked against measurements."], "members": [{"member": "e⁻ + Cr(CO)3 → Cr(CO)2⁻ + CO", "note": "The methods disagree on the spin of Cr(CO)3: the singlet is lower in r²SCAN-D4 and B2GP-PLYP-D3(BJ), by up to 1.17 eV. The relaxed Cr(CO)3 is taken as the quintet in every method. The methods disagree on the spin of Cr(CO)2⁻: the sextet is lower in PBE0-D3(BJ) and r²SCAN-D4, by up to 0.20 eV. The relaxed Cr(CO)2⁻ is taken as the quartet in every method. Its own record has more doubts.", "ωB97M-V": 0.34, "PBE0-D3(BJ)": 0.51, "r²SCAN-D4": 0.65, "B2GP-PLYP-D3(BJ)": 0.62, "CCSD(T)": 0.59}, {"member": "e⁻ + Mo(CO)3 → Mo(CO)2⁻ + CO", "ωB97M-V": 1.28, "PBE0-D3(BJ)": 1.43, "r²SCAN-D4": 1.41, "B2GP-PLYP-D3(BJ)": 1.42, "CCSD(T)": 1.1}, {"member": "e⁻ + W(CO)3 → W(CO)2⁻ + CO", "note": "In ωB97M-V, W(CO)2⁻ is a mixture of spins (⟨S²⟩ is 1.28, against 0.75 for a pure doublet), and no energy is corrected for that.", "ωB97M-V": 1.03, "PBE0-D3(BJ)": 1.38, "r²SCAN-D4": 1.4, "B2GP-PLYP-D3(BJ)": 1.4, "CCSD(T)": 0.98}, {"member": "e⁻ + Mn(CO)3 → Mn(CO)2⁻ + CO", "note": "The methods disagree on the spin of Mn(CO)2⁻: the quintet is lower in ωB97M-V, by up to 0.03 eV. The relaxed Mn(CO)2⁻ is taken as the triplet in every method. In the reference determinant of CCSD(T), Mn(CO)3 is a mixture of spins (⟨S²⟩ is 4.18, against 3.75 for a pure quartet), which makes CCSD(T) and B2GP-PLYP-D3(BJ) less sure. Its own record has more doubts.", "ωB97M-V": 0.19, "PBE0-D3(BJ)": 0.24, "r²SCAN-D4": 0.44, "B2GP-PLYP-D3(BJ)": 0.44, "CCSD(T)": 0.34}, {"member": "e⁻ + Fe(CO)3 → Fe(CO)2⁻ + CO", "note": "The methods disagree on the spin of Fe(CO)2⁻: the quartet is lower in r²SCAN-D4, by up to 0.31 eV. The relaxed Fe(CO)2⁻ is taken as the doublet in every method. In the reference determinant of CCSD(T), Fe(CO)3 is a mixture of spins (⟨S²⟩ is 2.20, against 2.00 for a pure triplet), which makes CCSD(T) and B2GP-PLYP-D3(BJ) less sure. Its own record has more doubts.", "ωB97M-V": 0.26, "PBE0-D3(BJ)": 0.47, "r²SCAN-D4": 0.96, "B2GP-PLYP-D3(BJ)": 1.19, "CCSD(T)": 0.52}, {"member": "e⁻ + Ru(CO)3 → Ru(CO)2⁻ + CO", "ωB97M-V": 0.35, "PBE0-D3(BJ)": 0.42, "r²SCAN-D4": 0.41, "B2GP-PLYP-D3(BJ)": 0.36, "CCSD(T)": 0.25}, {"member": "e⁻ + Co(CO)3 → Co(CO)2⁻ + CO", "note": "The methods disagree on the spin of Co(CO)2⁻: the triplet is lower in B2GP-PLYP-D3(BJ), by up to 0.11 eV. The relaxed Co(CO)2⁻ is taken as the singlet in every method. In the reference determinant of CCSD(T), Co(CO)3 is a mixture of spins (⟨S²⟩ is 1.08, against 0.75 for a pure doublet), which makes CCSD(T) and B2GP-PLYP-D3(BJ) less sure. Its own record has more doubts.", "ωB97M-V": 0.45, "PBE0-D3(BJ)": 0.55, "r²SCAN-D4": 0.71, "B2GP-PLYP-D3(BJ)": 0.77, "CCSD(T)": 0.61}, {"member": "e⁻ + Rh(CO)3 → Rh(CO)2⁻ + CO", "ωB97M-V": -0.56, "PBE0-D3(BJ)": -0.56, "r²SCAN-D4": -0.63, "B2GP-PLYP-D3(BJ)": -1.07, "CCSD(T)": -0.87}, {"member": "e⁻ + Ir(CO)3 → Ir(CO)2⁻ + CO", "note": "ωB97M-V is 0.40 eV from CCSD(T) for this value, so the main value is unsure.", "ωB97M-V": -0.42, "PBE0-D3(BJ)": -0.41, "r²SCAN-D4": -0.44, "B2GP-PLYP-D3(BJ)": -0.85, "CCSD(T)": -0.83}, {"member": "e⁻ + Ni(CO)3 → Ni(CO)2⁻ + CO", "note": "The double hybrid lies 2.09 eV outside the other functionals' range for this value. Either side may be wrong, as where one determinant describes a species badly. In the reference determinant of CCSD(T), Ni(CO)2⁻ is a mixture of spins (⟨S²⟩ is 1.10, against 0.75 for a pure doublet), which makes CCSD(T) and B2GP-PLYP-D3(BJ) less sure.", "ωB97M-V": 0.82, "PBE0-D3(BJ)": 0.78, "r²SCAN-D4": 0.93, "B2GP-PLYP-D3(BJ)": 3.02, "CCSD(T)": 1.06}, {"member": "e⁻ + Pd(CO)3 → Pd(CO)2⁻ + CO", "ωB97M-V": 0.28, "PBE0-D3(BJ)": 0.15, "r²SCAN-D4": 0.13, "B2GP-PLYP-D3(BJ)": 0.31, "CCSD(T)": 0.21}, {"member": "e⁻ + Pt(CO)3 → Pt(CO)2⁻ + CO", "ωB97M-V": 0.09, "PBE0-D3(BJ)": 0.04, "r²SCAN-D4": 0.04, "B2GP-PLYP-D3(BJ)": 0.11, "CCSD(T)": -0.06}, {"member": "e⁻ + Cu(CO)3 → Cu(CO)2⁻ + CO", "ωB97M-V": 0.17, "PBE0-D3(BJ)": 0.03, "r²SCAN-D4": 0.06, "B2GP-PLYP-D3(BJ)": 0.14, "CCSD(T)": 0.04}], "agreement": {"margin": 0.05, "all methods": {"on_each_member's_sign": {"agree": 11, "disagree": 1, "too_close_to_tell": 1}, "on_each_pair's_order": {"agree": 62, "disagree": 7, "too_close_to_tell": 9}}, "PBE0-D3(BJ) against ωB97M-V": {"on_each_member's_sign": {"agree": 11, "disagree": 0, "too_close_to_tell": 2}, "on_each_pair's_order": {"agree": 69, "disagree": 1, "too_close_to_tell": 8}, "mean_difference": 0.0577, "mean_absolute_difference_as_percent_of_the_mean_size": 23.6, "mean_absolute_difference_in_changes_between_members_as_percent_of_their_mean_size": 28.3}, "r²SCAN-D4 against ωB97M-V": {"on_each_member's_sign": {"agree": 12, "disagree": 0, "too_close_to_tell": 1}, "on_each_pair's_order": {"agree": 67, "disagree": 4, "too_close_to_tell": 7}, "mean_difference": 0.138, "mean_absolute_difference_as_percent_of_the_mean_size": 41.5, "mean_absolute_difference_in_changes_between_members_as_percent_of_their_mean_size": 47.0}, "B2GP-PLYP-D3(BJ) against ωB97M-V": {"on_each_member's_sign": {"agree": 13, "disagree": 0}, "on_each_pair's_order": {"agree": 65, "disagree": 7, "too_close_to_tell": 6}, "mean_difference": 0.275, "mean_absolute_difference_as_percent_of_the_mean_size": 88.5, "mean_absolute_difference_in_changes_between_members_as_percent_of_their_mean_size": 117.3}, "CCSD(T) against ωB97M-V": {"on_each_member's_sign": {"agree": 11, "disagree": 1, "too_close_to_tell": 1}, "on_each_pair's_order": {"agree": 67, "disagree": 4, "too_close_to_tell": 7}, "mean_difference": -0.0262, "mean_absolute_difference_as_percent_of_the_mean_size": 39.4, "mean_absolute_difference_in_changes_between_members_as_percent_of_their_mean_size": 44.7}}}]}